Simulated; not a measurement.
{"formula": "Mg2Pt3Cu2", "space_group": "Cmmm", "property": "optical response and colour of a metal", "method": {"name": "r²SCAN", "program": "dft", "known_error": "In our tests on 21 metals, its reflectance near 633 nm missed the measured one by 4 percentage points in the median, but by 19 to 28 in copper, TiN and AuAl₂, and in an earlier test by 38 in VN."}, "notes": ["The spectrum is that of independent particles, without local fields or spin–orbit coupling. The free electrons' damping isn't calculated, but taken as 0.1 eV. The transitions between bands are smeared by 0.1 eV, and their lifetimes, which would smooth peaks and dips, are left out.", "A reflectance is a flat surface's at normal incidence, and the colour is that of its mirror reflection in daylight. They and ε are means over polarisations. The film is free-standing and has that mean ε, and the sunlight is AM1.5G. The sphere is far smaller than the wavelength, and a value for a range is a mean over photon energy.", "r²SCAN puts the filled d bands of Cu too high, so any transitions from them begin too low, in a true metal by some tenths of an eV.", "The lowest plasmon is taken as the first energy at which ε₁ rises through zero with an ε₂ under 2, or under 5 if that zero is sharp."], "values": {"unscreened_plasma_energy_of_free_electrons_eV": 5.7, "least_unscreened_plasma_energy_over_polarisations_eV": 5.09, "polarisation_of_plasmon_and_onset": "along c", "lowest_plasmon_eV": null, "interband_onset_eV": null, "reflectance_percent": {"450 nm": 56, "550 nm": 58, "633 nm": 57, "650 nm": 57}, "permittivity_at_633_nm": {"ε1": -4.0, "ε2": 18}, "interband_ε2": {"0.5 eV": 59, "0.75 eV": 39, "1 eV": 29, "1.25 eV": 22, "1.5 eV": 21, "2 eV": 18, "3 eV": 11, "5 eV": 5.5}, "plasmonic_quality_−ε1/ε2_at_633_nm": 0.22, "colour_CIELAB": {"L*": 81, "a*": -1, "b*": 1, "C*": 2}, "sunlight_absorbed_by_an_opaque_piece_percent": 35, "daylight_through_a_10_nm_film_percent": 25, "width_of_hyperbolic_range_eV": 0.0, "absorption_of_a_small_sphere_in_water_um2_per_um3": {"400 to 700 nm": 18, "700 to 1350 nm": 5.6}, "mean_interband_ε2_from_800_to_2500_nm": 31}, "structure": {"cell": {"a": 3.864, "b": 18.561, "c": 2.827}, "sites": [["Mg", "4i", 0, 0.0778, 0], ["Pt", "2c", 0.5, 0, 0.5], ["Pt", "4j", 0, 0.3456, 0.5], ["Cu", "4i", 0, 0.2159, 0]], "relaxed_in": "r²SCAN", "starting_structure": "a calculated one from the Alexandria database"}, "ground_state": {"method": "r²SCAN", "program": "dft", "energy_above_hull_meV_per_atom": 105, "magnetic_order": "none"}, "notes_on_the_results": {"notes": ["The free electrons' plasma energy is 5.70 eV (5.9 along a, 5.1 along b and 6.0 along c). The plasmon is given for light polarised along c, where the crystal conducts best. That polarisation's ε₁ first rises through zero at 1.87 eV, but with an ε₂ of 16 that is too damped to count as a plasmon. That polarisation has no plasmon up to 24 eV.", "For light polarised along c, the ε₂ of the transitions between bands is already over 1 at 0.3 eV, the lowest energy that is looked at, so no onset is given.", "At 633 nm, by axis, ε is −4.3 + 16i along a, −8.0 + 20i along b and 0.45 + 18i along c. Depending on the polarisation, it reflects 56% along a, 63% along b and 51% along c, a contrast of 11 points by the unrounded values.", "The absorption of a small sphere of it in water has no strong, clear peak between 0.5 and 5 eV, but rises to 67 μm² per μm³ by 5 eV. The sphere's plasmon needs ε₁ near −3.5 and a small ε₂.", "From 6.76 eV to 8 eV, the highest that is looked at, ε₁ is negative for one polarisation and positive for another, and that is the widest of several such stretches. But to count as hyperbolic it has to be larger in size than ε₂ in both, and no such range is 0.05 eV wide. Within that stretch it comes nearest at 7.68 eV, where ε is 0.00 + 3.3i along a, 0.79 + 3.5i along b and −0.95 + 3.4i along c."]}, "run_times": {"this_property": ["r²SCAN single point with independent-particle optics (7 atoms, 624 k-points, 312-point k-mesh for the optics, 107 bands, k·p interpolation between the k-points): 2.1 min on 4 vCPUs (Intel Xeon)."]}}